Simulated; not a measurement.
{"material": "P-42₁c Pd₄S(001) on Pm-3n Nb₃Pt(100)", "family": "joints between two conductors", "design": {"substrate": "Nb3Pt", "film": "Pd4S", "fit": 1}, "method": "One abrupt interface between two stoichiometric slabs in vacuum, at 0 K, with the film strained to the substrate. Indices are on the axes of each space group's standard setting. Each crystal was relaxed beforehand in r²SCAN+rVV10 in VASP. The learned potential PET-MAD ranked its faces and endings, and with D3 chose the arrangement, and but for magnetic metals and some other magnets set the film's thinning and inner displacements and each slab's far face, which DFT holds as they are. r²SCAN+rVV10 in our DFT code (PAW, 480 eV, dipole correction) relaxed up to 6 Å on each side of the interface, and the same atoms of each slab alone, for up to three pairs of endings. The values are those of the pair with the highest work of separation less the cost of its two cuts, which is the potential's less what the bare slabs gain in DFT.", "check_against_measurements": {"summary": "The works were compared with published values for 30 pairs. The 6 pairs of solid elements, whose values rest on estimated surface energies, were 0.27 J/m² off (root mean square), but the 24 of a metal on a carbide, nitride or boride, mostly measured as liquid drops and then raised by 28% (the median by which the solid metals' calculated surface energies exceed their liquids' measured surface tensions), were 1.3 J/m² too high on average, and their differences hardly beat predicting none (1.15 against 1.26 J/m²). The work functions of 41 faces, nearly all of elements, were 0.31 eV off, and 0.11 eV too low on average. Works between other compounds, and the distance, are unchecked. About a fifth of the library was added after this comparison: most of its magnets, ordered alloys and semimetals, every crystal of over 24 atoms, and those with Pr, Nd or a noble gas.", "properties": {"work of separation": {"bar": "missed, with an error in a change of 1.18 J/m², against a bar of 0.45 and 1.44 for predicting no change", "least_change_taken_as_resolved": "1.45 J/m²"}, "contact potential": {"bar": "missed, with an error in a change of 0.41 eV, against a bar of 0.30 and 0.82 for predicting no change", "least_change_taken_as_resolved": "0.45 eV"}}}, "warnings": ["Nothing tests how far the two crystals would react in time, or whether this interface could be grown. Other faces, endings or oxygen contents can give very different values."], "caution": "Some of these results are doubtful; see the notes after them.", "substrate": {"formula": "Nb3Pt", "space_group": "Pm-3n", "lattice_lengths_A": [5.159, 5.159, 5.159], "face": "(100)", "cells_in_the_ending": 1, "outer_planes_before_relaxing": "Nb₂Pt, Nb at 1.3 Å, Nb₂Pt at 2.6 Å", "on_the_relaxed_bare_face": "each element's outermost atom lies at a depth of 0.0 Å for Nb and 0.1 Å for Pt", "bare_work_function_eV": 4.45}, "film": {"formula": "Pd4S", "space_group": "P-42_1c", "lattice_lengths_A": [5.136, 5.136, 5.599], "face": "(001)", "cells_in_the_ending": 1, "outer_planes_before_relaxing": "Pd₂, Pd₂ at 1.0 Å, S at 1.9 Å, Pd₂ at 2.8 Å", "on_the_relaxed_bare_face": "each element's outermost atom lies at a depth of 0.0 Å for Pd and 1.6 Å for S", "note": "The lattice lengths are the unstrained crystal's, and the bare levels the strained film's.", "bare_work_function_eV": 4.77}, "fit": "1 cell of Pd₄S(001) on 1 of Nb₃Pt(100), with [100] along [010], in 26.6 Å² and 45 atoms; the film is strained by +0.5% and +0.5% in the plane and −0.4% along its normal", "values": {"work_of_separation_J_per_m2": 4.92, "shortest_distance_across_A": 2.57, "contact_potential_eV": 0.33}, "standard_errors": {"work_of_separation_J_per_m2": 0.02, "contact_potential_eV": 0.29, "shortest_distance_across_A": 0.03}, "definitions": {"work_of_separation_J_per_m2": "The energy to part the interface into two relaxed slabs, with the film still strained.", "shortest_distance_across_A": "The shortest distance between an atom of the substrate and one of the film.", "contact_potential_eV": "The film's work function less the substrate's, on the bare faces that join.", "standard_errors": "Rough allowances for tied endings, a field in a slab, charge in r²SCAN's bands or a semimetal's gap on the k-mesh. They aren't statistical, and leave out the method's own error."}, "search": ["the learned potential PET-MAD, with D3's dispersion, relaxed 96 placings of 6 pairs of endings, and has a work of separation of 5.13 J/m² for this one", "Nb₃Pt ends, before relaxing and in one cell of its face, in Nb₂Pt, Nb at 1.3 Å, Nb₂Pt at 2.6 Å", "Pd₄S ends, before relaxing and in one cell of its face, in Pd₂, Pd₂ at 1.0 Å, S at 1.9 Å, Pd₂ at 2.8 Å"], "other_endings": ["in the same DFT with Nb₃Pt ending in Nb, Nb₂Pt at 1.3 Å, Nb at 2.6 Å, which ranks 0.04 J/m² behind: contact potential +0.91 eV and work of separation 4.88 J/m², with a bare work function of 3.86 eV for Nb₃Pt and Pd–Nb nearest across (its joined cell's furthest atom, of Pd, moved 1.04 Å)", "in the same DFT with Nb₃Pt ending in Nb, Nb₂Pt at 1.3 Å, Nb at 2.6 Å and Pd₄S ending in Pd₂, S at 0.9 Å, Pd₂ at 1.8 Å, Pd₂ at 2.8 Å, which ranks 0.42 J/m² behind: contact potential +0.93 eV and work of separation 4.65 J/m², with a bare work function of 3.86 eV for Nb₃Pt, a bare work function of 4.79 eV for Pd₄S and S–Nb nearest across (its joined cell's furthest atom, of Pd, moved 1.14 Å; less sure, for the start of a reaction or of mixing)", "another pair of endings ties with the first, in this ranking or in the potential's alone, so its values could have come first"], "bonding": "shortest distance across 2.57 Å (Pd–Nb, the film's atom first); contacts within 1.17 times their covalent radii and 0.7 Å of both atoms' shortest: Pd–Nb 41.3 per nm² at 2.57–3.15 Å, Pd–Pt 15.0 per nm² at 2.69–3.06 Å", "structure": {"cell_A": [[5.159, 0.0, 0.0], [0.0, 5.159, 0.0], [0.0, 0.0, 40.32]], "symbols": "Nb Nb Nb Pt Nb Nb Nb Pt Nb Nb Nb Pt Nb Nb Nb Pt Nb Nb Nb Pt S Pd Pd Pd Pd S Pd Pd Pd Pd S Pd Pd Pd Pd S Pd Pd Pd Pd S Pd Pd Pd Pd", "substrate_atoms": 20, "positions_from_the_learned_potential_A": [[5.15, 2.56, 7.19], [2.57, 1.31, 8.4], [2.58, 3.85, 8.4], [5.15, 5.15, 8.29], [0.0, 2.57, 9.62], [1.29, 5.15, 10.86], [3.87, 5.16, 10.86], [2.58, 2.58, 10.92], [0.0, 2.58, 12.21], [2.58, 1.29, 13.46], [2.58, 3.87, 13.46], [0.0, 0.0, 13.46], [0.01, 2.58, 14.78], [1.31, 5.15, 16.0], [3.87, 5.16, 15.97], [2.59, 2.58, 16.1], [0.01, 2.58, 17.36], [2.58, 1.29, 18.69], [2.63, 3.86, 18.7], [5.13, 0.02, 18.41], [1.04, 1.54, 33.13], [4.38, 0.4, 32.3], [2.85, 2.69, 32.3], [0.23, 2.99, 31.48], [1.84, 0.11, 31.48], [3.61, 4.13, 30.44], [2.38, 2.28, 29.61], [4.86, 0.82, 29.61], [2.24, 4.88, 28.6], [4.99, 3.38, 28.6], [1.04, 1.55, 27.74], [4.39, 0.35, 26.86], [2.85, 2.75, 26.86], [0.28, 2.94, 25.83], [1.81, 0.16, 25.83], [3.64, 4.15, 25.02], [2.48, 2.3, 24.1], [4.86, 0.74, 24.04], [2.37, 4.83, 23.14], [4.98, 3.41, 22.84], [1.09, 1.55, 22.41], [3.82, 0.04, 20.82], [2.74, 2.62, 21.19], [0.06, 2.58, 19.97], [1.2, 5.03, 20.75]], "relaxed_positions_A": [[5.15, 2.56, 7.19], [2.57, 1.31, 8.4], [2.58, 3.85, 8.4], [5.15, 5.15, 8.29], [0.0, 2.57, 9.62], [1.29, 5.15, 10.86], [3.87, 5.16, 10.86], [2.58, 2.58, 10.92], [0.0, 2.58, 12.21], [2.58, 1.29, 13.46], [2.58, 3.87, 13.46], [0.0, 0.0, 13.46], [0.01, 2.58, 14.8], [1.3, 5.16, 16.0], [3.86, 5.17, 16.0], [2.58, 2.58, 16.08], [0.0, 2.59, 17.39], [2.58, 1.28, 18.72], [2.6, 3.87, 18.71], [5.15, 0.03, 18.37], [1.04, 1.51, 33.16], [4.38, 0.37, 32.34], [2.86, 2.66, 32.34], [0.23, 2.96, 31.52], [1.85, 0.08, 31.52], [3.62, 4.1, 30.48], [2.38, 2.25, 29.65], [4.86, 0.79, 29.65], [2.25, 4.85, 28.64], [5.0, 3.35, 28.64], [1.04, 1.52, 27.78], [4.39, 0.32, 26.89], [2.86, 2.72, 26.9], [0.28, 2.91, 25.87], [1.81, 0.13, 25.87], [3.64, 4.1, 25.05], [2.48, 2.26, 24.14], [4.85, 0.72, 24.08], [2.37, 4.79, 23.17], [4.97, 3.37, 22.86], [1.09, 1.51, 22.44], [3.8, 0.02, 20.84], [2.71, 2.6, 21.2], [0.01, 2.57, 19.96], [1.18, 5.01, 20.77]], "largest_force_eV_per_A": 0.061}, "notes_on_the_results": {"warnings": ["The crystals have begun to react or mix, and the values include that. These atoms have lost at least half of their shortest bonds to their own crystal, and are bonded to the other: 1 Pd of Pd₄S (from S to Nb)."]}, "run_times": ["structure search with the learned potential PET-MAD and D3 (45 atoms): 193 s on 16 vCPUs (AMD EPYC).", "r²SCAN+rVV10 relaxation of a slab in our DFT code, 7 runs (20 to 45 atoms): 28 to 216 s each on 16 vCPUs (AMD EPYC, Intel Xeon).", "r²SCAN+rVV10 single point of a slab in our DFT code, 7 runs (20 to 45 atoms): 20 to 165 s each on 16 vCPUs (AMD EPYC, Intel Xeon)."]}